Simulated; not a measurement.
{"property": "core-level binding energies and their shifts (XPS)", "surface": "α-cristobalite SiO₂(101) with 4.9 single silanols per nm²", "species": "What this step leaves on the surface.", "step": "Co-reactant's ligand exchange, on α-cristobalite SiO₂(101) with 4.9 single silanols per nm²: first SiMe₂(NMe₂)₂ binds at O–H and loses NMe₂ as HNMe₂; and in this step H₂O₂ replaces the grafted group's NMe₂ with OOH, releasing HNMe₂", "equation": "O–SiMe₂(NMe₂)* + H₂O₂ → O–SiMe₂(OOH)* + HNMe₂", "notation": "A star marks what is bound to the surface. The atoms before a grafted atom count the surface's hydrogens that its ligands have taken, and it may be bonded to more. Me is methyl and NMe₂ is dimethylamido.", "molecules": ["SiMe₂(NMe₂)₂, bis(dimethylamino)dimethylsilane", "H₂O₂, hydrogen peroxide", "HNMe₂, dimethylamine"], "structure_from": "r²SCAN+rVV10 in our DFT code relaxed it, after a search with a learned potential. In that functional the step's energy is -0.43 eV, where a negative one is downhill. That doesn't show that the step occurs, and the product may have lower forms.", "series": ["Core levels after a step on α-cristobalite SiO₂(101) with 4.9 single silanols per nm²: first a precursor of Si binds at O–H and loses NMe₂ as HNMe₂; and in this step H₂O₂ replaces the grafted group's NMe₂ with OOH, releasing HNMe₂, changing the rest of the precursor", "Core levels after a step on α-cristobalite SiO₂(101) with 4.9 single silanols per nm²: first SiMe₂(NMe₂)₂ binds at O–H and loses NMe₂ as HNMe₂; and in this step HY replaces the grafted group's NMe₂ with Y, releasing HNMe₂, changing the molecule HY"], "slab": "The slab was cut from the bulk crystal, with two sheets of tetrahedra. Its lowest layers are held at the bulk's places, and their cut bonds are capped with H. Its top was annealed with the learned potential PET-MAD-S 1.6, and r²SCAN+rVV10 then chose among several forms. Here its cell has 66 O, 33 Si, 22 H and 2 C in all, on 1.63 nm², which makes 0.61 of the added species per nm².", "definition": "A binding energy is the energy that takes one electron out of that atom's core shell, with the other electrons relaxed and the nuclei held, as in the main line of an X-ray photoelectron spectrum (XPS). It counts from the clean face's vacuum level, with the substrate's own lines held where they are on the clean face, as spectra are aligned in practice. A measured spectrum counts from the sample's Fermi level, and so lies several eV lower, so it's the distances between the lines here, the substrate's included, that compare with one. A shift is this line less the other, so that a positive one is a higher binding energy. Its initial-state part is the change in the depth of the shell's Kohn–Sham level without a hole, and its final-state part is the rest, which is negative where the hole is better screened. Satellites, multiplets and vibrations are left out.", "method": "Plane-wave PAW DFT in VASP 6.6.1, in r²SCAN, HSE06 and PBEsol, all on that one structure, with a cutoff of 450 eV, real-space projectors, Gaussian smearing of 0.05 eV, the Γ point, and the Coulomb kernel cut off across the vacuum. The PAW files are O, Si_GW, H and C. Each energy is the difference of two self-consistent total energies, with and without the hole (ΔSCF). The hole is spherical and has no spin, and the rest of the core is frozen. The runs have no spin. The electron leaves the slab. Our own classical correction turns the thin slab, with a hole in every cell, into a thick solid with one hole. It treats the hole as a charge in a layered dielectric (after Komsa and Pasquarello, Phys. Rev. Lett. 110, 095505, 2013), whose permittivity is the slab's own answer to a field in r²SCAN. With a hole the bands' fillings are held, with few or no empty bands, so VASP's warnings of too few bands and of their order are expected. The energy is minimised until a step gains under 3 meV, or for at most 16 steps (twice, if those still gain over 30), in PBEsol from the ground state's orbitals, and then in each other functional from the last one's. That aims at the state which grows out of the ground state, though where the hole pulls an empty level down, electrons can drift into it. Charges are Bader's, from critic2, and count the hole's own. They're only a rough guide to a shift, since a hole makes its atom's basin swell, and the border between two atoms of one element moves easily. So a species' gain of Bader electrons overstates what the hole draws from the slab, most of all where its atom is bonded to the surface. A bond here is a distance within about 0.4 Å of the sum of two covalent radii. For H that is 0.3 Å, so a line's fragment may be named without an H that bridges to the surface.", "scale": "The calculation gives only differences, so each functional is made to match one measured line of each element, which no shift depends on: Si 2p3/2 at 107.1 eV in SiH4 gas (our estimate from the 107.3 eV that Ozaki et al., 2016 give for Si 2p, which we take for the doublet's centre); O 1s at 539.9 eV in H2O gas (as given by Ozaki et al., 2016); C 1s at 290.84 eV in CH4 gas (as given by Wang and Chong, 2025).", "known_errors": "Our lab check was on OH, water and small molecules on oxides, half of them on TiO₂. r²SCAN missed 14 measured shifts between two lines of one element in one sample by 0.30 eV on average, or 11% of their mean size (HSE06 by 0.31 eV and PBEsol by 0.29 eV), and by 1.1 at most, and had the right sign in 14 of the 14 of 0.2 eV or more. It missed 4 distances between lines of unlike elements by 0.34 eV on average, or 0.16% (HSE06 by 0.26 eV and PBEsol by 0.53 eV), and by 0.5 at most. That met our own marks. It had no case like this one, with such a species on this sort of substrate, so these values' errors may be larger. On the molecules by which we chose the PAW files, r²SCAN's shifts differed on average from those of all-electron PySCF, whose whole core relaxes, by 0.18 eV for Si (7%; 6 molecules; 0.11 eV in the final-state part alone), 0.03 eV for O (2%; 8 molecules; 0.05 eV in the final-state part alone) and 0.05 eV for C (1%; 10 molecules; 0.03 eV in the final-state part alone). In tests on a few insulators and semiconductors, a line moved by 0.03 eV on average and 0.16 at most with the holes twice as far apart, at the same coverage (21 holes, in PBEsol); by 0.03 eV on average and 0.10 at most with a thicker slab (9 holes, in PBEsol); by 0.01 eV on average and 0.08 at most with a finer k-mesh (15 holes, in PBEsol); by 0.03 eV on average and 0.13 at most with a cutoff of 600 eV and exact projectors (9 holes, in r²SCAN). Between our thin slabs of one compound, the distance of the substrate's own lines from each other varies by up to about 0.4 eV (0.7 in SrTiO₃). No shift of a surface species from a free molecule was checked against measurements, and such a one also has the error of the face's vacuum level. The lines are for this coverage, and include the field of the species in the other cells. In three PBEsol tests outside metals, a quarter of the coverage moved a line by 0.14 to 0.37 eV, or 14 to 27% of the species' change to the vacuum level. A line also depends on its structure: bonds 0.02 Å shorter moved one molecule's Hf 4f by 0.22 eV.", "substrate": {"about": "Its own lines are of a hole on one atom near the clean slab's middle, which is only 4 Å under its outermost atoms, moved by their initial-state shifts to the mean of that element's atoms there.", "binding_energy_eV": {"Si 2p3/2": {"r²SCAN": 108.64, "HSE06": 108.69, "PBEsol": 108.4}, "O 1s": {"r²SCAN": 537.97, "HSE06": 537.95, "PBEsol": 537.94}}, "electronic_permittivity_in_the_slab's_middle_in_r²SCAN": 2.2, "change_of_the_vacuum_level_from_the_clean_face's_in_r²SCAN_eV": -0.15}, "lines": [{"line": "Si 2p3/2", "atom": "Si1", "which_is": "Si in C2H7O2Si, bonded to O and 2 C, and to O of the surface", "atoms_like_it_with_itself": 1, "bond_lengths_ang": {"O": [1.67], "C": [1.84, 1.85], "surface O": [1.63]}, "height_over_the_clean_face's_outermost_heavy_atom_ang": 1.6, "binding_energy_eV": {"r²SCAN": 107.26, "HSE06": 107.31, "PBEsol": 107.16}, "shifts": [{"from": "the substrate's own line", "eV": {"r²SCAN": -1.39, "HSE06": -1.38, "PBEsol": -1.24}, "initial-state_part_in_r²SCAN_eV": -1.27, "final-state_part_in_r²SCAN_eV": -0.12}, {"from": "free SiMe2(NMe2)2's Si bonded to 2 N and 2 C", "eV": {"r²SCAN": 1.32, "HSE06": 1.34, "PBEsol": 1.25}, "initial-state_part_in_r²SCAN_eV": 1.56, "final-state_part_in_r²SCAN_eV": -0.24}], "in_r²SCAN": {"bader_charge_without_and_with_the_hole_e": [2.99, 2.56], "species'_gain_of_bader_electrons_with_the_hole": 0.2, "correction_for_the_hole's_images_already_included_eV": 2.24}}, {"line": "O 1s", "atom": "O2", "which_is": "O in C2H7O2Si, bonded to H and O", "atoms_like_it_with_itself": 1, "bond_lengths_ang": {"H": [0.98], "O": [1.46]}, "hydrogen_bonds": ["accepted from O, 1.82 Å from the H", "donated to O, 1.85 Å from the H"], "height_over_the_clean_face's_outermost_heavy_atom_ang": 1.2, "doubt": "Its energy was slow to settle, probably as electrons drifted into a level that the hole pulls down. So every functional's value may include some or all of that transfer, and a measured line may be split, or lie higher. ", "binding_energy_eV": {"r²SCAN": 539.28, "HSE06": 539.38, "PBEsol": 539.26}, "shifts": [{"from": "the substrate's own line", "eV": {"r²SCAN": 1.31, "HSE06": 1.43, "PBEsol": 1.32}, "initial-state_part_in_r²SCAN_eV": 1.36, "final-state_part_in_r²SCAN_eV": -0.05}, {"from": "free H2O2's O bonded to H and O", "eV": {"r²SCAN": -1.59, "HSE06": -1.51, "PBEsol": -1.71}, "initial-state_part_in_r²SCAN_eV": 0.32, "final-state_part_in_r²SCAN_eV": -1.91}], "in_r²SCAN": {"bader_charge_without_and_with_the_hole_e": [-0.66, -0.47], "species'_gain_of_bader_electrons_with_the_hole": 0.11, "correction_for_the_hole's_images_already_included_eV": 2.21}}, {"line": "C 1s", "atom": "C3", "which_is": "C in C2H7O2Si, bonded to 3 H and Si", "atoms_like_it_with_itself": 2, "bond_lengths_ang": {"H": [1.09, 1.09, 1.09], "Si": [1.84]}, "height_over_the_clean_face's_outermost_heavy_atom_ang": 2.6, "binding_energy_eV": {"r²SCAN": 289.99, "HSE06": 290.02, "PBEsol": 290.04}, "shifts": [{"from": "free SiMe2(NMe2)2's C bonded to 3 H and Si", "eV": {"r²SCAN": 0.41, "HSE06": 0.42, "PBEsol": 0.4}, "initial-state_part_in_r²SCAN_eV": 0.76, "final-state_part_in_r²SCAN_eV": -0.35}], "in_r²SCAN": {"bader_charge_without_and_with_the_hole_e": [-0.78, -1.41], "species'_gain_of_bader_electrons_with_the_hole": 0.07, "range_of_the_like_atoms'_initial-state_shifts_from_this_one_eV": [0.0, 0.15], "correction_for_the_hole's_images_already_included_eV": 2.32}}, {"line": "O 1s", "atom": "O4", "which_is": "O in C2H7O2Si, bonded to O and Si", "atoms_like_it_with_itself": 1, "bond_lengths_ang": {"O": [1.46], "Si": [1.67]}, "height_over_the_clean_face's_outermost_heavy_atom_ang": 2.1, "doubt": "Its energy was slow to settle, probably as electrons drifted into a level that the hole pulls down. So every functional's value may include some or all of that transfer, and a measured line may be split, or lie higher. ", "binding_energy_eV": {"r²SCAN": 538.81, "HSE06": 538.88, "PBEsol": 538.86}, "shifts": [{"from": "the substrate's own line", "eV": {"r²SCAN": 0.84, "HSE06": 0.93, "PBEsol": 0.92}, "initial-state_part_in_r²SCAN_eV": 0.85, "final-state_part_in_r²SCAN_eV": -0.01}, {"from": "free H2O2's O bonded to H and O", "eV": {"r²SCAN": -2.06, "HSE06": -2.01, "PBEsol": -2.11}, "initial-state_part_in_r²SCAN_eV": -0.19, "final-state_part_in_r²SCAN_eV": -1.87}], "in_r²SCAN": {"bader_charge_without_and_with_the_hole_e": [-0.81, -0.42], "species'_gain_of_bader_electrons_with_the_hole": 0.13, "correction_for_the_hole's_images_already_included_eV": 2.23}}, {"line": "O 1s", "atom": "O5", "which_is": "surface O bonded to Si, and to Si of the species", "atoms_like_it_with_itself": 1, "bond_lengths_ang": {"Si": [1.6], "species Si": [1.63]}, "height_over_the_clean_face's_outermost_heavy_atom_ang": 0.0, "binding_energy_eV": {"r²SCAN": 537.72, "HSE06": 537.68, "PBEsol": 537.71}, "shifts": [{"from": "the substrate's own line", "eV": {"r²SCAN": -0.25, "HSE06": -0.27, "PBEsol": -0.23}, "initial-state_part_in_r²SCAN_eV": -0.26, "final-state_part_in_r²SCAN_eV": 0.01}], "in_r²SCAN": {"bader_charge_without_and_with_the_hole_e": [-1.63, -0.91], "correction_for_the_hole's_images_already_included_eV": 2.1}}], "agreement_of_the_functionals": {"shifts_whose_sign_they_agree_on": 8, "shifts_whose_sign_they_disagree_on": 0, "their_mean_span": "0.10 eV, or 9% of the shifts' mean size"}, "clean_face's_top_atoms'_binding_energies_in_r²SCAN_eV": ["O bonded to H and Si, 0.3 Å deep: 538.52", "Si bonded to 4 O, 1.4 Å deep: 108.74", "O bonded to 2 Si, 1.3 Å deep: 538.13", "Si bonded to 4 O, 1.8 Å deep: 108.64", "O bonded to 2 Si, 1.9 Å deep: 538.04", "Si bonded to 4 O, 2.3 Å deep: 108.73", "O bonded to 2 Si, 2.9 Å deep: 537.98", "Si bonded to 4 O, 2.9 Å deep: 108.63"], "structure": {"about": "In Å, with z along the outward normal. The atoms with lines are numbered, and the rest of the species and the slab's nearest atoms follow.", "cell_ang": [[12.857, 0.0, 0.0], [-2.052, 12.692, 0.0], [0.0, 0.0, 22.0]], "atoms": ["Si1 0.00 0.00 0.00", "O2 -1.53 -2.00 -0.44", "C3 1.55 0.29 0.95", "O4 -0.43 -1.56 0.43", "O5 0.29 -0.03 -1.60", "C -1.35 1.22 0.35", "H -1.52 1.33 1.42", "H -1.09 2.20 -0.06", "H -2.29 0.89 -0.11", "H 1.38 0.22 2.03", "H 1.95 1.29 0.73", "H 2.31 -0.44 0.68", "H -1.02 -2.58 -1.04", "Si 0.41 0.70 -3.03", "H -2.73 -0.94 -1.31", "O 0.28 -3.57 -1.90", "H -3.18 2.45 -1.26", "H 1.14 -3.36 -1.52", "O -3.31 -0.43 -1.91", "O 1.64 1.74 -2.97", "O 0.61 -0.42 -4.18", "O -0.95 1.50 -3.37", "O -2.62 -2.41 -3.52", "O -3.73 3.17 -1.59", "Si 0.23 -4.17 -3.42", "O -1.28 -4.59 -3.75", "O 2.77 -1.64 -3.40", "Si 1.59 -1.66 -4.50"]}, "run_times": ["the ground state of a slab in VASP, in PBEsol and then r²SCAN and then HSE06, with its answer to a field (123 atoms): 947 s on 16 vCPUs (AMD EPYC).", "a core hole of a slab in VASP, in PBEsol and then r²SCAN and then HSE06, 5 runs (123 atoms): 598 to 1,031 s each on 16 vCPUs (AMD EPYC, Intel Xeon)."]}